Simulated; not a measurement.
{"formula": "La2MgO4", "space_group": "I4/mmm", "property": "refractive index and optical absorption", "method": {"name": "r²SCAN by independent particles, moved to HSE06's gap, without excitons, local fields, phonons or spin–orbit coupling", "program": "dft", "known_error": "In our tests on 54 crystals with direct gaps over 1.2 eV, it missed the refractive index measured below the gap by 3% on average, while Abbe numbers were about a quarter too high, and absorption near the edge was often only half the measured."}, "notes": ["r²SCAN misplaces the f levels of La, so the transitions from or to them are unreliable.", "The onsets share the error of HSE06's gap. In our tests on 150 semiconductors to which it gave 1 to 4 eV, HSE06 missed the measured gap by 0.3 eV on average, and was up to about 1 eV too narrow in ionic ones.", "Coordinates of k are in the reciprocal axes of the conventional cell.", "The remaining notes are on the crystal's structure and ground state.", "The gap in r²SCAN is typically 20 to 30% too narrow, by our tests."], "caution": "The crystal's structure or ground state is in some doubt; see the notes after the results.", "structure": {"cell": {"a": 3.892, "c": 12.539}, "sites": [["La", "4e", 0, 0, 0.363], ["Mg", "2a", 0, 0, 0], ["O", "4c", 0, 0.5, 0], ["O", "4e", 0, 0, 0.1773]], "relaxed_in": "r²SCAN", "starting_structure": "a calculated one from the Alexandria database"}, "values": {"refractive_index_at_long_wavelengths": 2.05, "electronic_permittivity": 4.19, "refractive_index_at_589_nm": 2.09, "refractive_index_at_589_nm_by_polarisation": {"across c": 2.05, "along c": 2.16}, "birefringence_at_long_wavelengths": 0.098, "birefringence_at_589_nm": 0.103, "abbe_number": 37, "onset_of_direct_absorption_at_1_per_μm_eV": 5.53, "onset_above_band_gap_eV": 1.71, "onset_of_direct_absorption_at_10_per_μm_eV": 5.98, "direct_absorption_at_589_nm_per_μm": 0, "efficiency_of_an_ideal_solar_cell_0.5_μm_thick_by_direct_absorption_percent": 0.0}, "ground_state": {"method": "r²SCAN", "program": "dft", "energy_above_hull_meV_per_atom": 42, "magnetic_order": "none"}, "notes_on_the_results": {"notes": ["Every transition is moved up by 0.97 eV, which makes the least direct gap 3.97 eV, as in HSE06. The band gap in HSE06 is 3.82 eV, and without phonons nothing is absorbed between the two.", "The transition across r²SCAN's least direct gap, at the zone-boundary point k = (0, 0, 1), is weak: its Kane energy 2|p|²/m is 0.05 eV, as a mean over polarisations (0.08 across c and 0.00 along c). That is summed over the 2 transitions within about 0.03 eV of the lowest. The first transition at that point whose mean Kane energy is 1 eV or more lies 1.58 eV higher.", "Direct absorption that is under 1 per μm, but can still matter in a thick piece, begins at the least direct gap of 3.97 eV.", "Some polarisation reaches 1 per μm at 5.52 eV, and at 5.60 eV all of them do, a spread of 0.08 eV. By axis, it is first reached at 5.52 eV across c and 5.60 eV along c.", "Up to 11 eV, the mean ε₂, smoothed, has peaks of 5.5 at 7.2 eV and 7.8 at 9.2 eV.", "The remaining notes are on the crystal's structure and ground state.", "Another structure of this formula, one from the Materials Project in space group Cmce, lies 7 meV per atom below the crystal."]}, "run_times": {"this_property": ["HSE06 single point with band energies (7 atoms, 147 k-points, bands at 5 k-points): 12 s on 16 vCPUs (AMD EPYC).", "r²SCAN single point with independent-particle optics, 2 runs (7 atoms, 200 k-points): 7 s (1 k-point for the optics, 36 empty bands) and 1.9 min (46 empty bands) on 4 vCPUs (Intel Xeon).", "Together these used 11 vCPU-minutes."]}}